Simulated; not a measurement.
{"formula": "CuCl", "space_group": "F-43m", "property": "a calculation that gave no result", "of": "the paramagnet's gap, local moments and mass enhancement, from its d electrons' repulsion", "method": {"name": "DFT+DMFT, starting from the crystal as relaxed in r²SCAN", "program": "Quantum ESPRESSO 7.5", "settings": {"double_counting": "following", "kelvin": 600, "anion_u": true}, "in_general": "Dynamical mean-field theory solves open d shells' density–density repulsion by quantum Monte Carlo, without magnetic order, spin–orbit coupling or correlations between atoms. It starts from DFT, with a fixed U lowering anions' p levels. U is from linear response (±0.5 eV), and J 70% of the atom's. Gaps are mostly within 1 eV of measurement (Fe₂O₃'s is nearly doubled), γ within about threefold. Some Mott insulators stay metallic. Its bands are r²SCAN's, or PBEsol's if that loop fails, lets a d count run away or loses a high spin. In our tests its gaps on r²SCAN's and PBEsol's bands differed by up to about 0.8 eV, either way. On r²SCAN's its γ was lower in 9 of 10 metals, typically by 15%, and so further below measurement in 8. On r²SCAN's bands over a third of the high-spin oxides of Mn, Fe and Co didn't settle, and so got no values. On PBEsol's, the fluoride MnF₂'s gap is 2 to 4 eV too narrow. Quantum ESPRESSO gives the bands and U. TRIQS gives the orbitals and lattice sums, and w2dynamics the Monte Carlo, which TRIQS repeats. Our own scripts run the loop, fit the self-energy, and derive gaps, masses and γ."}, "notes": ["Its times may leave out other runs that it had begun."], "structure": {"cell": {"a": 5.357}, "sites": [["Cu", "4a", 0, 0, 0], ["Cl", "4c", 0.25, 0.25, 0.25]], "relaxed_in": "r²SCAN", "starting_structure": "a measured one from the Crystallography Open Database"}, "notes_on_the_results": {"notes": ["In PBEsol without spin, the d shell of Cu has under 0.25 states in the nearest 1.5 eV of the filled bands or of the empty ones. That is this method's cut-off, so it finds no open shell to correlate."]}, "run_times": {"this_calculation": ["Quantum ESPRESSO, PBEsol ground state with its orbital projections (2 atoms): 5 s on 16 vCPUs (AMD EPYC)."]}}